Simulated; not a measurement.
{"formula": "Cs2CeScSe4", "space_group": "P-3m1", "property": "electric field gradients and quadrupole couplings", "method": {"name": "r²SCAN+rVV10", "program": "dft", "known_error": "In our tests on 74 crystals, none a known magnet or with a U, 83 quadrupole couplings lay typically 10% from the measured ones, but small ones can be far off, and in four salts with nearly degenerate d orbitals Fe's Mössbauer splittings were mostly 1.6 to 3 times too large."}, "notes": ["The gradients are for atoms at rest. Vzz is the tensor's principal value of largest size. A coupling is the size of eQVzz/h, for the isotope's tabulated quadrupole moment Q (Stone, IAEA, INDC(NDS)-0833, 2021). A site's number counts its element's sites in the structure's order.", "Spin–orbit coupling is left out, which can move the gradients at and beside Ce. In our tests it moved some heavy elements' by next to nothing, and Bi's in Bi₂Se₃ by over half.", "The gradients are those of the magnetic state, whose order, uneven filling of the orbitals or slight distortion can give a site a gradient or an asymmetry that the structure's symmetry forbids. Where it makes a site's atoms differ, the largest is given. An NQR line leaves out the hyperfine field of that order, which would split it.", "The remaining notes are on the crystal's structure and ground state.", "r²SCAN leaves the 4f electron of trivalent Ce at the Fermi level, which can make an insulator a metal. A partly filled 4f shell has several states in r²SCAN, and a calculation can end in one that is up to 0.1 eV per atom above the lowest.", "Beside the open 4f shell of trivalent Ce, Eu or Yb, the gap in r²SCAN+rVV10 usually opens at the 4f levels, and was 4 to 8 times too narrow in our tests on five oxides.", "r²SCAN+rVV10 can choose the wrong magnetic order, or give one to a crystal that really has none."], "caution": "The crystal's structure or ground state is in some doubt; see the notes after the results.", "structure": {"cell": {"a": 4.206, "c": 16.564}, "sites": [["Cs", "2d", "1/3", "2/3", 0.2586], ["Ce", "1a", 0, 0, 0], ["Sc", "1b", 0, 0, 0.5], ["Se", "2d", "1/3", "2/3", 0.5842], ["Se", "2d", "1/3", "2/3", 0.8981]], "relaxed_in": "r²SCAN+rVV10", "starting_structure": "a calculated one from the Open Quantum Materials Database"}, "values": {"sites": {"Cs": {"Vzz_1e21_V_per_m2": -15.5, "asymmetry": 0.0, "isotope": "133Cs", "quadrupole_coupling_size_MHz": 1.28, "highest_NQR_line_MHz": 0.275}, "Ce": {"Vzz_1e21_V_per_m2": null}, "Sc": {"Vzz_1e21_V_per_m2": 1.22, "asymmetry": 0.0, "Vzz_axis": "along c", "isotope": "45Sc", "quadrupole_coupling_size_MHz": 6.51, "highest_NQR_line_MHz": 1.4}, "Se1": {"Vzz_1e21_V_per_m2": -4.03, "asymmetry": 0.0}, "Se2": {"Vzz_1e21_V_per_m2": 2.19, "asymmetry": 0.0}}}, "ground_state": {"method": "r²SCAN+rVV10", "program": "dft", "energy_above_hull_meV_per_atom": 31, "magnetic_order": "ferromagnetic", "kind_of_order_is_decided_in_this_method": false}, "notes_on_the_results": {"notes": ["In 10²¹ V/m², Vzz comes out as +0.49 (asymmetry 0.00) at Ce. That isn't given as a value, since the f shell may be partly filled, and this calculation can't be relied on for which of its orbitals are filled.", "The remaining notes are on the crystal's structure and ground state.", "The magnetic order is undecided, since the lowest states are too close to rank with confidence.", "The magnetic order is in doubt, since the runs that ranked the orders may have filled the orbitals differently."]}, "run_times": {"this_property": ["r²SCAN+rVV10 single point with electric field gradients, 2 runs (8 atoms, 225 k-points, spin-polarised): 67 s to 2.2 min each on 16 vCPUs (Intel Xeon)."]}}